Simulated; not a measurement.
{"formula": "HgCo(SeCN)4", "space_group": "I-4", "property": "magnetic ordering temperature, exchange couplings and magnons", "method": {"name": "r²SCAN fit to collinear orders' energies, with a classical Monte Carlo", "program": "The DFT code and UppASD 6.0.2", "known_error": "On insulators in our tests, it came within a quarter of the measured ordering temperature for 8 of 17, and was mostly too high."}, "notes": ["These values belong to the calculated collinear order, which may well not be the real one, and another order would have others.", "The couplings are from the energies of collinear orders, with the relaxed crystal held. 6 runs were made, in cells of up to 28 atoms. The k-meshes have 16 to 25 points.", "The Curie–Weiss temperature is much rougher than an ordering temperature, and can have the wrong sign where couplings compete.", "With the same couplings, quantum spins S would have mean-field and Curie–Weiss temperatures (S + 1)/S times as large as these classical ones.", "The values leave out spin–orbit coupling.", "The remaining notes are on the crystal's structure and ground state.", "r²SCAN can choose the wrong magnetic order, or give one to a crystal that really has none."], "caution": "Some of these results are doubtful; see the notes after them.", "values": {"curie_temperature_K": null}, "structure": {"cell": {"a": 11.268, "c": 4.876}, "sites": [["Hg", "2a", 0, 0, 0], ["Co", "2c", 0, 0.5, 0.25], ["C", "8g", 0.0693, 0.2851, 0.8924], ["N", "8g", 0.0419, 0.3668, 0.0243], ["Se", "8g", 0.1147, 0.1614, 0.6863]], "relaxed_in": "r²SCAN", "starting_structure": "a calculated one from the Materials Project"}, "ground_state": {"method": "r²SCAN", "program": "dft", "energy_above_hull_meV_per_atom": 357, "magnetic_order": "ferromagnetic", "kind_of_order_is_decided_in_this_method": false}, "notes_on_the_results": {"notes": ["The fit is too poor for any of the figures below to be given as a value. Such a misfit comes from couplings of more than two spins, from orbitals that are filled differently in different orders, or from longer couplings than could be fitted.", "They are fitted to E = −Σ J e·e over pairs of unit vectors, so a positive J favours parallel spins. There are 2 couplings, out to 8.3 Å, which take in those of longer bonds. Of the couplings, 1 is too small to tell from none, and taken as none. The fit misses the energies by 0.04 meV per spin, where those energies span 0.12 meV per spin. The spins are Co 3.0 μB, by the orders' net moments.", "The chief couplings in meV, each with the first atom's number of such neighbours: Co–Co +0.04 (2 at 4.88 Å).", "All of one atom's couplings add up to: Co +0.09 meV.", "In the model this order is stable against every small turn, so no spiral, canting or other order lies lower.", "In a classical Monte Carlo (UppASD) it orders at 0.01 K, against 0.33 K in mean field. Its couplings of over a twentieth of the strongest join the spins only into chains. The Monte Carlo's figure then rests on what little holds the order together, and on the shape of the sample that was simulated, so it isn't given as a value. Whether and where the real crystal orders would also depend on quantum fluctuations and on the anisotropy, which is left out. The Curie–Weiss temperature is +0.33 K for these classical spins.", "Magnons, by UppASD's linear spin-wave theory without anisotropy: their band is 0.11 meV wide, and some spins twist almost freely, at least in one direction, so no stiffness is given for the long waves.", "The remaining notes are on the crystal's structure and ground state.", "The magnetic order is undecided, since the lowest states are too close to rank with confidence.", "The gap depends on the order: in r²SCAN and on the same k-points, another state, with opposed spins and no net moment, has a gap that is 0.08 eV wider.", "Without a U, the gap in r²SCAN of a compound with moments on an open d shell can be several times too narrow."]}, "run_times": {"this_property": ["r²SCAN single point, 4 runs (28 atoms, spin-polarised): from 15 s to 30 s (both of those: 18 k-points) on 16 vCPUs, summing to 90 s.", "r²SCAN single point, 2 runs (28 atoms, 16 k-points, spin-polarised): 38 to 51 s each on 4 vCPUs (Intel Xeon).", "UppASD, classical Heisenberg Monte Carlo temperature scan with the model's ground state and spin waves (1 spin and 1 coupling per cell, supercells of some thousands of spins): 21 s on 16 vCPUs (AMD EPYC).", "Together these used 36 vCPU-minutes."]}}